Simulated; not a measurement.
{"formula": "ZrAg4Zn5", "space_group": "P4/mmm", "property": "relaxed structure and formation energy", "method": {"name": "r²SCAN", "program": "dft", "known_error": "On alloys and other crystals with few anions or none in our tests, it missed measured formation enthalpies by 0.05 eV per atom and volumes by 1.5% on average. Its competing phases and elements may have used any of our builds. Put on one zero, their energies agreed within 0.13 meV per atom in nine of ten, but about one magnetic run in fifty ended in another state."}, "notes": ["A learned potential took the relaxation's first steps, and DFT finished it. No distortion of lower symmetry was looked for, except any that an order of spins or orbitals brings, so the crystal may be unstable against one.", "The hull is built from a list of measured and predicted phases of these elements, in the same method. Most of those were relaxed by a learned potential and then loosely by DFT, which in a few left the potential's cell as it was.", "In our tests the cohesive energies of 22 transition metals missed by 0.4 eV per atom on average, and a compound carries its elements' errors in proportion.", "The states at the Fermi level are averaged over about 0.1 eV.", "A label such as Ag1 counts that element's sites, in the structure's order.", "The formation energy is relative to ω-Zr (lower in r²SCAN than its usual form), fcc Ag and hcp Zn.", "Our list of phases has no other structure of this formula, so none was compared."], "structure": {"cell": {"a": 3.063, "c": 17.126}, "sites": [["Zr", "1a", 0, 0, 0], ["Ag", "2g", 0, 0, 0.2092], ["Ag", "2g", 0, 0, 0.4034], ["Zn", "1d", 0.5, 0.5, 0.5], ["Zn", "2h", 0.5, 0.5, 0.1133], ["Zn", "2h", 0.5, 0.5, 0.3059]], "relaxed_in": "r²SCAN", "before_relaxation": {"source": "a calculated one from the Alexandria database", "space_group": "P4/mmm", "cell": {"a": 3.169, "c": 16.595}, "sites": [["Zr", "1a", 0, 0, 0], ["Ag", "2g", 0, 0, 0.2098], ["Ag", "2g", 0, 0, 0.4033], ["Zn", "1d", 0.5, 0.5, 0.5], ["Zn", "2h", 0.5, 0.5, 0.1136], ["Zn", "2h", 0.5, 0.5, 0.3071]]}}, "values": {"formation_energy_eV_per_atom": -0.094, "energy_above_hull_meV_per_atom": 60, "cohesive_energy_eV_per_atom": 2.55, "band_gap_eV": 0.0, "states_at_fermi_level_per_eV_per_atom": 0.34, "unenhanced_sommerfeld_coefficient_mJ_per_K2_per_mol_of_atoms": 0.81, "density_g_per_cm3": 8.78, "volume_Å3_per_atom": 16.07, "magnetic_order": "none", "dimensions_of_bonding": 3, "is_polar": false, "nearest_neighbours_Å": {"Ag–Zn": 2.72, "Zr–Zn": 2.91}, "neighbours": {"Zr": "8 Zn at 2.91 Å and 4 Zr at 3.06 Å [cuboctahedron]", "Ag1": "8 Zn (4 at 2.72 and 4 at 2.73 Å) and 4 Ag at 3.06 Å", "Ag2": "8 Zn (4 at 2.73 and 4 at 2.74 Å) and 4 Ag at 3.06 Å", "Zn1": "8 Ag at 2.73 Å and 4 Zn at 3.06 Å", "Zn2": "4 Ag at 2.72 Å, 4 Zr at 2.91 Å and 4 Zn at 3.06 Å", "Zn3": "8 Ag (4 at 2.73 and 4 at 2.74 Å) and 4 Zn at 3.06 Å"}, "shortest_distances_of_other_pairs_Å": {"Zr–Ag": 3.58}, "lowest_mixture_of_other_formulas": [{"formula": "ZrZn4", "space_group": "Fm-3m", "share_of_atoms": 0.5, "formation_energy_eV_per_atom": -0.284, "structure_is_by_analogy": true}, {"formula": "Ag2Zn", "space_group": "P-62m", "share_of_atoms": 0.3, "formation_energy_eV_per_atom": -0.038, "structure_is_from": "Alexandria"}, {"formula": "Ag", "share_of_atoms": 0.2}], "energy_above_that_mixture_meV_per_atom": 60}, "notes_on_the_results": {"notes": ["No lower state came from starting with parallel or opposed spins. The first, coarse run had moments, which died in the relaxation."]}, "run_times": {"relaxation_and_ground_state": ["The learned potential PET-MAD, first guess at the structure, which DFT may not use (10 atoms): 12 s on 4 vCPUs (Intel Xeon).", "r²SCAN single point, 6 runs (10 atoms): from 9 s (256 k-points, light settings) to 23 s (256 k-points, spin-polarised, light settings) on 4 vCPUs (AMD EPYC), summing to 93 s.", "r²SCAN single point, 4 runs (20 atoms, 128 k-points, spin-polarised, light settings): 12 to 21 s each on 16 vCPUs (AMD EPYC), summing to 68 s.", "r²SCAN relaxation, 3 runs (10 atoms): from 7 s (512 k-points, 5 steps) to 25 s (288 k-points, spin-polarised, 9 steps) on 16 vCPUs (AMD EPYC), summing to 53 s.", "r²SCAN single point with band energies (10 atoms, 324 k-points, bands at 162 k-points): 8 s on 16 vCPUs (AMD EPYC).", "Together these used 41 vCPU-minutes."]}}